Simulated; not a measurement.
{"material": "amorphous SiO₂/largely crystalline HfO₂ with an oxide layer of 75% B and 25% P", "family": "dipole layers between amorphous silica and largely crystalline hafnia", "design": {"dopant": "P", "codopant": "B", "share": 75}, "added_cations_1e14_per_cm2": {"B": 5.44, "P": 1.81}, "method": "Learned potentials made this structure. NEP89 quenched the two films, and PET-MAD relaxed them, and then, with every mass set to 25 u, melted the middle of the stack at 5000 K, held it at 3200 K for 4.5 ps, cooled it to 1400 K in 9 ps and then to 100 K, and relaxed it. r²SCAN at 500 eV (PAW, Γ point, dipole correction) then relaxed it for up to 12 steps, towards 0.12 eV/Å. Atoms tagged 0 stayed where the potentials put them, and those tagged 2 moved as one body. The undoped stacks' and crystalline oxides' values were calculated beforehand in the DFT code, with the same PAW files. A threshold shift is the vacuum step of a blank, which is the same stack with a layer of HfO₂, less this stack's. In trials with P alone, no chain of bonds joined the silica to the hafnia in 3 of 16 cells. The shift of such a cell is that of two separate faces with the oxide between them, and not of a bonded gate stack.", "check_against_measurements": "This method missed its check: for six elements, differences between mean shifts were 0.32 V off, where 0.25 was allowed and predicting no change gives 0.44. That supports a large change's direction, and not its size. The other quantities are unchecked. No measured shift was compared for B. No measured shift was compared for P.", "limits": "There is no silicon channel, gate metal or fixed charge, and the layer was put at the interface by hand. The potentials have no explicit long-range electrostatics. PET-MAD's energies favour large dipoles more than r²SCAN's do, so it probably exaggerates differences between layers. The slab's free faces can set its gap. The melt's height is fixed by an assumed volume for each oxide, which the added thickness mostly repeats.", "note": "This is one small glass. Its step scatters from glass to glass by 0.6 to 1.2 V, depending on the layer, so only the mean of many is a prediction. A state's shares are as the DFT code divides it among the atoms, and another division would give other shares.", "zero_of_the_shifts": "The blank only adds HfO₂ to HfO₂, which should shift nothing, yet its vacuum step lies 0.26 ± 0.05 V from that of the stack with no layer, for an unknown cause. So the zero of these shifts is unsure by about that much, and those from the blank were mostly more negative than the measured ones.", "threshold_shift_of_all_cells_V": {"mean": -0.31, "standard_error": 0.099, "cells": 124, "mean_from_the_stack_with_no_layer": -0.061}, "r2SCAN": {"vacuum_step_hafnia_less_silica_eV": -0.729, "slab_gap_eV": 4.361, "highest_filled_state_shares": {"O": 0.96, "Si": 0.0, "Hf": 0.04, "B": 0.0, "P": 0.0}, "lowest_empty_state_shares": {"O": 0.39, "Si": 0.0, "Hf": 0.59, "B": 0.01, "P": 0.0}, "threshold_shift_V": -0.298, "largest_force_left_eV_per_angstrom": 0.093, "dopants": {"B": {"effective_coordination_number": 2.95, "oxygen_bond_angstrom": 1.372, "share_of_its_oxygens_on_Si": 0.35, "share_of_its_oxygens_on_Hf": 0.47}, "P": {"effective_coordination_number": 3.95, "oxygen_bond_angstrom": 1.537, "share_of_its_oxygens_on_Si": 0.12, "share_of_its_oxygens_on_Hf": 0.62}}, "Si_O_Si_bridges": 44, "oxygens_on_one_Si": 8, "O_O_bonds": 0}, "structure_from_the_learned_potentials": {"cell_angstrom": [10.5, 10.5, 29.0], "elements": "O Si O Si O O O O O O Si O Si O O O O Si O Si O O O Si O O Si O O O O Si Si Si O O Si O Si O O O O O O O Si Si Si O Si O Si Si O Si O O O O Si O Si Si O O O O O O Si O O Hf O O O O O O O Hf O O Hf O O Hf Hf Hf Hf O O O O O Hf O O O O O Hf O Hf Hf Hf O Hf O Hf Hf O O O Hf O Hf Hf O O O O Hf O O O O O O Hf O O Hf O O Hf O O Hf Hf O O O B O O O O O O B O B B O O O P O B B O P O O", "tags": "1000110001011011010110111001100111110001110011100010011110000100000001001121121222111222111222112121122121211221121121122122122221122211211222111111111111111111111111", "positions_angstrom": [[1.185, 3.988, 9.188], [8.499, 0.38, 6.377], [6.005, 5.307, 7.97], [9.253, 5.872, 6.912], [6.178, 2.558, 11.769], [7.174, 3.439, 9.529], [2.183, 1.842, 8.158], [8.112, 10.235, 7.82], [0.698, 2.908, 6.238], [6.357, 8.909, 9.214], [9.8, 2.844, 7.085], [10.157, 5.768, 10.363], [1.011, 2.367, 9.121], [5.594, 0.103, 7.351], [2.635, 1.856, 12.532], [8.57, 1.755, 11.152], [1.512, 9.627, 7.827], [6.36, 7.83, 10.402], [10.091, 1.973, 8.421], [9.096, 6.862, 9.782], [4.903, 4.246, 10.241], [7.318, 10.379, 5.365], [6.53, 0.923, 9.727], [3.407, 2.734, 13.652], [9.573, 8.297, 10.366], [7.854, 5.862, 6.08], [1.434, 7.113, 6.063], [10.002, 10.248, 12.024], [2.812, 8.446, 9.788], [1.994, 0.681, 5.798], [9.397, 4.352, 7.451], [9.931, 8.664, 11.897], [9.325, 1.141, 12.43], [1.269, 2.496, 11.967], [0.818, 7.971, 12.287], [6.744, 8.592, 11.803], [5.011, 2.874, 6.162], [5.503, 6.865, 5.862], [4.252, 7.87, 5.87], [7.532, 6.686, 10.241], [2.403, 6.004, 10.418], [4.15, 3.921, 12.814], [9.069, 6.907, 8.176], [4.816, 9.271, 5.154], [1.068, 1.715, 10.566], [4.916, 7.095, 10.556], [5.395, 3.97, 11.815], [2.5, 8.381, 8.218], [2.096, 2.129, 6.554], [8.59, 2.023, 6.355], [3.32, 7.284, 10.807], [5.71, 4.23, 5.581], [5.738, 3.947, 8.846], [1.115, 5.032, 10.428], [5.549, 5.483, 14.912], [7.158, 2.162, 10.532], [1.255, 4.107, 11.756], [1.685, 7.072, 7.682], [0.053, 6.23, 5.944], [9.991, 10.393, 6.071], [1.025, 9.971, 6.296], [8.045, 5.209, 14.601], [6.66, 10.376, 8.533], [6.28, 5.552, 6.368], [3.852, 8.416, 7.337], [5.303, 1.534, 5.28], [3.381, 3.003, 6.128], [5.571, 2.79, 7.707], [1.128, 8.597, 5.468], [10.487, 2.175, 12.883], [5.718, 0.02, 5.728], [2.946, 6.941, 5.377], [10.319, 0.588, 18.042], [9.672, 1.556, 19.665], [6.38, 9.28, 22.026], [4.692, 5.116, 20.223], [5.214, 0.566, 17.487], [6.378, 4.034, 22.027], [6.774, 7.214, 13.719], [8.131, 3.707, 23.838], [8.13, 8.959, 23.839], [4.628, 5.148, 22.321], [4.482, 7.85, 16.695], [1.018, 0.393, 20.275], [6.429, 1.067, 19.263], [9.879, 9.282, 22.023], [1.137, 1.265, 23.786], [8.129, 10.396, 22.313], [1.445, 4.229, 18.343], [2.776, 1.007, 19.66], [9.616, 4.996, 16.049], [9.882, 1.307, 21.832], [4.631, 1.265, 23.785], [2.876, 4.035, 22.028], [6.445, 5.04, 12.578], [7.776, 2.535, 19.882], [4.63, 10.395, 22.314], [8.797, 8.071, 12.916], [1.127, 3.705, 23.846], [5.996, 5.568, 17.952], [4.643, 0.285, 20.098], [6.379, 6.558, 21.836], [2.879, 7.811, 23.418], [0.031, 3.237, 19.269], [2.878, 2.558, 23.413], [4.573, 5.841, 16.697], [9.88, 2.561, 23.414], [2.162, 1.808, 16.255], [1.043, 0.019, 16.728], [1.125, 8.958, 23.84], [1.129, 5.146, 22.32], [9.663, 6.426, 19.66], [8.188, 10.384, 20.07], [2.882, 1.312, 21.826], [5.511, 2.78, 18.617], [3.241, 6.418, 19.8], [4.625, 3.705, 23.842], [6.473, 4.321, 19.413], [4.601, 9.211, 18.055], [9.882, 4.03, 22.027], [8.122, 1.268, 23.783], [6.649, 9.325, 18.739], [1.135, 6.518, 23.79], [1.128, 10.398, 22.312], [3.972, 8.142, 19.591], [2.884, 6.561, 21.833], [2.878, 9.286, 22.031], [9.879, 6.557, 21.836], [8.131, 6.517, 23.791], [1.194, 5.635, 20.054], [4.546, 2.234, 16.551], [6.377, 1.308, 21.827], [4.63, 8.955, 23.839], [6.38, 7.809, 23.418], [2.15, 3.433, 14.464], [6.44, 2.717, 15.944], [9.88, 7.814, 23.415], [10.131, 5.679, 17.853], [2.684, 2.795, 18.905], [6.377, 2.56, 23.411], [8.131, 5.147, 22.318], [4.629, 6.515, 23.795], [3.746, 4.017, 16.574], [8.184, 5.284, 20.147], [1.937, 7.779, 13.049], [8.148, 3.957, 17.315], [1.907, 7.718, 14.396], [3.129, 7.639, 12.379], [2.728, 10.244, 18.014], [10.299, 0.564, 15.219], [0.041, 6.533, 15.292], [9.258, 1.29, 14.875], [0.806, 8.582, 16.29], [7.854, 9.18, 19.358], [0.877, 7.624, 15.344], [2.788, 5.866, 17.959], [7.829, 1.406, 17.593], [8.441, 1.035, 13.788], [7.766, 2.609, 16.672], [8.706, 8.12, 19.342], [1.743, 2.98, 15.677], [7.457, 7.987, 12.791], [8.933, 2.493, 15.6], [6.726, 5.682, 13.995], [0.801, 3.801, 16.361], [4.338, 1.875, 14.603]]}, "structure_after_r2SCAN": {"cell_angstrom": [10.5, 10.5, 29.0], "elements": "O Si O Si O O O O O O Si O Si O O O O Si O Si O O O Si O O Si O O O O Si Si Si O O Si O Si O O O O O O O Si Si Si O Si O Si Si O Si O O O O Si O Si Si O O O O O O Si O O Hf O O O O O O O Hf O O Hf O O Hf Hf Hf Hf O O O O O Hf O O O O O Hf O Hf Hf Hf O Hf O Hf Hf O O O Hf O Hf Hf O O O O Hf O O O O O O Hf O O Hf O O Hf O O Hf Hf O O O B O O O O O O B O B B O O O P O B B O P O O", "tags": "1000110001011011010110111001100111110001110011100010011110000100000001001121121222111222111222112121122121211221121121122122122221122211211222111111111111111111111111", "positions_angstrom": [[1.187, 3.982, 9.196], [8.499, 0.38, 6.377], [6.005, 5.307, 7.97], [9.253, 5.872, 6.912], [6.068, 2.547, 11.759], [7.155, 3.433, 9.547], [2.183, 1.842, 8.158], [8.112, 10.235, 7.82], [0.698, 2.908, 6.238], [6.345, 8.904, 9.196], [9.8, 2.844, 7.085], [10.136, 5.768, 10.351], [1.01, 2.362, 9.127], [5.594, 0.103, 7.351], [2.536, 1.89, 12.604], [8.492, 1.767, 11.196], [1.512, 9.627, 7.827], [6.343, 7.838, 10.395], [10.091, 1.973, 8.421], [9.081, 6.871, 9.786], [4.882, 4.261, 10.228], [7.318, 10.379, 5.365], [6.506, 0.918, 9.725], [3.293, 2.82, 13.694], [9.563, 8.297, 10.387], [7.854, 5.862, 6.08], [1.434, 7.113, 6.063], [9.873, 10.247, 12.091], [2.797, 8.425, 9.791], [1.994, 0.681, 5.798], [9.397, 4.352, 7.451], [9.884, 8.666, 11.93], [9.224, 1.154, 12.485], [1.186, 2.496, 11.983], [0.797, 8.046, 12.328], [6.749, 8.618, 11.777], [5.011, 2.874, 6.162], [5.503, 6.865, 5.862], [4.252, 7.87, 5.87], [7.514, 6.691, 10.233], [2.383, 5.989, 10.444], [4.032, 3.96, 12.781], [9.069, 6.907, 8.176], [4.816, 9.271, 5.154], [1.044, 1.713, 10.575], [4.898, 7.108, 10.578], [5.312, 3.973, 11.824], [2.5, 8.381, 8.218], [2.096, 2.129, 6.554], [8.59, 2.023, 6.355], [3.297, 7.274, 10.83], [5.71, 4.23, 5.581], [5.738, 3.947, 8.846], [1.087, 5.026, 10.433], [5.406, 5.578, 14.935], [7.09, 2.162, 10.555], [1.167, 4.105, 11.763], [1.685, 7.072, 7.682], [0.053, 6.23, 5.944], [9.991, 10.393, 6.071], [1.025, 9.971, 6.296], [7.907, 5.254, 14.658], [6.66, 10.376, 8.533], [6.28, 5.552, 6.368], [3.852, 8.416, 7.337], [5.303, 1.534, 5.28], [3.381, 3.003, 6.128], [5.571, 2.79, 7.707], [1.128, 8.597, 5.468], [10.401, 2.18, 12.888], [5.718, 0.02, 5.728], [2.946, 6.941, 5.377], [10.189, 0.681, 18.082], [9.506, 1.642, 19.711], [6.185, 9.415, 22.085], [4.507, 5.24, 20.275], [5.041, 0.661, 17.546], [6.182, 4.168, 22.086], [6.676, 7.227, 13.675], [7.935, 3.842, 23.897], [7.934, 9.093, 23.898], [4.432, 5.282, 22.38], [4.335, 7.957, 16.752], [0.83, 0.499, 20.331], [6.244, 1.177, 19.331], [9.683, 9.416, 22.082], [0.941, 1.4, 23.845], [7.933, 10.531, 22.372], [1.274, 4.328, 18.398], [2.589, 1.112, 19.718], [9.479, 5.078, 16.112], [9.686, 1.442, 21.891], [4.435, 1.4, 23.844], [2.681, 4.169, 22.087], [6.36, 5.013, 12.628], [7.602, 2.642, 19.933], [4.435, 10.53, 22.373], [8.756, 8.011, 12.92], [0.932, 3.84, 23.905], [5.823, 5.653, 17.98], [4.45, 0.401, 20.163], [6.184, 6.692, 21.895], [2.683, 7.946, 23.476], [-0.112, 3.316, 19.338], [2.683, 2.693, 23.472], [4.403, 5.948, 16.729], [9.684, 2.696, 23.473], [2.022, 1.892, 16.267], [0.913, 0.116, 16.767], [0.929, 9.093, 23.899], [0.934, 5.28, 22.379], [9.483, 6.538, 19.722], [8.012, 10.486, 20.125], [2.686, 1.446, 21.884], [5.333, 2.887, 18.679], [3.048, 6.531, 19.86], [4.429, 3.84, 23.9], [6.29, 4.436, 19.471], [4.434, 9.306, 18.119], [9.687, 4.165, 22.086], [7.926, 1.403, 23.842], [6.463, 9.415, 18.819], [0.94, 6.652, 23.848], [0.932, 10.532, 22.371], [3.76, 8.254, 19.643], [2.688, 6.696, 21.892], [2.682, 9.42, 22.09], [9.683, 6.692, 21.895], [7.935, 6.652, 23.85], [1.004, 5.74, 20.102], [4.362, 2.335, 16.639], [6.182, 1.442, 21.886], [4.435, 9.09, 23.898], [6.184, 7.944, 23.477], [2.027, 3.531, 14.489], [6.267, 2.813, 16.037], [9.684, 7.948, 23.474], [9.954, 5.768, 17.91], [2.528, 2.871, 18.877], [6.182, 2.695, 23.47], [7.936, 5.282, 22.377], [4.434, 6.649, 23.854], [3.592, 4.129, 16.568], [7.996, 5.415, 20.194], [1.902, 7.766, 13.086], [8.003, 4.037, 17.379], [1.846, 7.659, 14.427], [3.088, 7.605, 12.404], [2.556, 10.35, 18.081], [10.167, 0.686, 15.266], [-0.068, 6.592, 15.352], [9.1, 1.374, 14.932], [0.732, 8.681, 16.246], [7.682, 9.286, 19.412], [0.797, 7.664, 15.364], [2.634, 5.951, 18.016], [7.665, 1.49, 17.664], [8.315, 1.102, 13.825], [7.598, 2.694, 16.742], [8.546, 8.238, 19.372], [1.613, 3.078, 15.703], [7.415, 7.975, 12.777], [8.745, 2.562, 15.654], [6.597, 5.713, 14.028], [0.662, 3.881, 16.4], [4.228, 2.0, 14.667]]}, "run_times": ["melt and quench of 2 cells with the learned potential PET-MAD, 64 runs (166 atoms): 1,981 to 5,864 s each on 4 vCPUs (AMD EPYC, Intel Xeon).", "r²SCAN relaxation, 127 runs (166 atoms): 99 to 917 s each on 16 vCPUs (AMD EPYC, Intel Xeon).", "HSE06 single point, 4 runs (166 atoms): 399 to 1,049 s each on 16 vCPUs (AMD EPYC, Intel Xeon)."]}